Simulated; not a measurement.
{"formula": "WFeP8", "space_group": "P-31c", "property": "surface energy and work function", "of": {"face": "(0 0 0 1)", "termination": "half a plane of Fe, with P at 0.30 Å beneath it as cut"}, "method": {"name": "r²SCAN on a slab", "program": "dft", "known_error": "In our r²SCAN tests, work functions were 0.2 eV too low on average and up to 0.7 (37 faces of 16 crystals), and five elements' mean surface energies within 21% of measurement; compounds' are untested."}, "notes": ["The slab has no spin, so any moment that Fe would take up at the face is left out.", "The surface stress is rough: in our test on one face of a metal, it went from 0.8 to 1.9 N/m with the mesh and the thickness.", "The cut leaves half of one plane on each side, and a face that ends in a whole plane can have very different values.", "The cut breaks 9.1 Fe–P (2.23 Å) and 6.1 W–P (2.49 Å) bonds per nm², for the two new faces together.", "The slab is bare and stoichiometric. A learned potential (PET-OMat) chose its cut and starting positions, from which r²SCAN relaxed it. A reconstruction may have been missed, and no other thickness was tried.", "The values leave out spin–orbit coupling.", "The remaining notes are on the crystal's structure and ground state.", "r²SCAN puts the magnetic metals Cr, Fe and Co too low in energy beside many of their compounds, so one that has been made can seem unstable, most of all where that element is among its competing phases."], "caution": "The crystal's structure or ground state is in some doubt; see the notes after the results.", "structure": {"cell": {"a": 6.168, "c": 8.731}, "sites": [["W", "2c", "1/3", "2/3", 0.25], ["Fe", "2b", 0, 0, 0], ["P", "4f", "1/3", "2/3", 0.5347], ["P", "12i", 0.0432, 0.3135, 0.6484]], "relaxed_in": "r²SCAN", "starting_structure": "a guess, made by putting other elements into another crystal's structure, and relaxing or resizing it with learned potentials", "slab": {"atoms": 80, "thickness_A": 17.5, "surface_cell": {"a": 6.17, "b": 10.68, "gamma": 90.0}}}, "values": {"surface_energy_J_per_m2": 1.4, "work_function_eV": 4.45, "tensile_surface_stress_averaged_over_directions_N_per_m": 1.1, "outer_atoms_move_out_from_slab_middle_A": {"Fe": -0.16}}, "ground_state": {"method": "r²SCAN", "program": "dft", "energy_above_hull_meV_per_atom": 66, "magnetic_order": "none"}, "notes_on_the_results": {"notes": ["Another cut of this face gives 1.43 J/m², as the mean of its two sides.", "The remaining notes are on the crystal's structure and ground state.", "The ground state's bands, in r²SCAN, touch or overlap only slightly, and that functional can close a real gap."]}, "run_times": {"this_property": ["The learned potential PET-OMat, first guess at the structure, which DFT may not use (20 atoms): 9 s on 4 vCPUs (AMD EPYC).", "The learned potential PET-OMat, screening and relaxations of candidate slabs, 4 runs: from 1.8 min (at most 112 atoms, 1 face) to 5.1 min (at most 112 atoms, 12 faces) on 16 vCPUs (AMD EPYC), summing to 11 min.", "r²SCAN relaxation in a fixed cell, 4 runs (cell with vacuum): from 29 s (40 atoms, 36 k-points, 6 steps) to 1.8 min (80 atoms, 24 k-points, 8 steps) on 16 vCPUs, summing to 5.2 min.", "r²SCAN single point, 8 runs: from 20 s (20 atoms, 648 k-points) to 2.2 min (40 atoms, 432 k-points) on 16 vCPUs, summing to 10 min.", "Together these used 7.1 vCPU-hours.", "These runs were for 4 cuts of its faces together."]}}